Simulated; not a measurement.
{"formula": "NiRuAs6", "space_group": "C2/m", "property": "plasma frequency and Fermi velocity", "method": {"name": "r²SCAN", "program": "The DFT code and BoltzTraP2 26.3.1", "known_error": "In our tests on 28 metals, its plasma frequencies missed the measured ones by 13% in the median and were mostly too high, most of all in the magnets Fe and FeSn, at 1.7 and 2.6 times the measured."}, "notes": ["BoltzTraP2 interpolated the bands from 4242 irreducible k-points. The sums over the Fermi surface are at 300 K, without spin–orbit coupling. The plasma frequency is Drude's, unscreened. All electrons are taken to have one mean free path λ, which isn't calculated. Correlations that make electrons heavier are left out."], "caution": "Some of these results are doubtful; see the notes after them.", "structure": {"cell": {"a": 11.794, "b": 8.422, "c": 8.391, "beta": 134.64}, "sites": [["Ni", "4e", 0.25, 0.25, 0], ["Ru", "4f", 0.25, 0.25, 0.5], ["As", "4i", 0.1461, 0, 0.3014], ["As", "4i", 0.1494, 0, 0.9966], ["As", "8j", 0.003, 0.3464, 0.651], ["As", "8j", 0.1541, 0.3521, 0.1523]], "relaxed_in": "r²SCAN", "starting_structure": "a calculated one from the Alexandria database"}, "values": {"plasma_frequency_eV": 0.68, "rms_fermi_velocity_1e5_m_per_s": 3.3, "resistivity_times_mean_free_path_1e-16_ohm_m2": 382, "lowest_plasma_frequency_eV": 0.6, "highest_plasma_frequency_eV": 0.72, "resistivity_times_mean_free_path_along_best_axis_1e-16_ohm_m2": 332, "resistivity_times_mean_free_path_along_worst_axis_1e-16_ohm_m2": 538}, "ground_state": {"method": "r²SCAN", "program": "dft", "energy_above_hull_meV_per_atom": 0, "magnetic_order": "none"}, "notes_on_the_results": {"notes": ["The plasma frequency is 0.72 eV along b, 0.71 at 8° from a and 0.60 at 8° from the normal to the ab plane, with a root mean square of 0.68. On their own k-mesh, these sums have 0.030 states per eV and atom at the Fermi level.", "The resistivity times λ is 332 × 10⁻¹⁶ Ω m² at 6° from a, 335 along b and 538 at 6° from the normal to the ab plane, with a harmonic mean of 382.", "In this method it has few carriers, whose number rests on a slight overlap of the bands, so these figures are only rough.", "The remaining notes are on the crystal's structure and ground state.", "The ground state's bands, in r²SCAN, touch or overlap only slightly, and that functional can close a real gap."]}, "run_times": {"this_property": ["r²SCAN single point with band energies, 13 runs (16 atoms, 180 k-points): from 20 s (bands at 78 k-points) to 80 s (bands at 1,060 k-points) on 16 vCPUs, summing to 11 min.", "BoltzTraP2, band interpolation and Boltzmann transport, 4 runs (16 atoms, 3 bands): from 3 s (78 irreducible k-points) to 9 s (1,403 irreducible k-points) on 4 vCPUs (AMD EPYC), summing to 18 s.", "BoltzTraP2, band interpolation and Boltzmann transport (16 atoms, 3 bands, 4,242 irreducible k-points): 36 s on 32 vCPUs (AMD EPYC).", "Together these used 3.2 vCPU-hours."]}}